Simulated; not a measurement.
{"material": "Y on InGaAs₂(001)", "family": "semiconductors under one contact", "design": {"semiconductor": "InGaAs2", "face": "(001)", "contact": "Y"}, "name": "Y on InGaAs₂(001)", "semiconductor": "InGaAs2", "semiconductor_face": "(001)", "contact": "Y", "contact_structure": "hcp", "contact_space_group": "P6_3/mmc", "spin": "none, so any magnetic order is left out", "terminating_element": null, "segregated_element": null, "method": "Periodic cells of alternating semiconductor and contact, each with two interfaces and its own orientation of the contact, which takes the strain. The learned potential PET-MAD chose each cell's endings and arrangement. Our DFT code then relaxed all but the semiconductor's middle in r²SCAN (PAW, 480 eV). A barrier joins r²SCAN's Fermi level to the bulk's HSE06 band edges through the electrostatic potential in that middle, with spin–orbit coupling in the valence edge. It and the interface energy are means of the cell's two interfaces. The interface energy is against the bulk semiconductor and the strained contact, whose strain energy is the learned potential's, at the chemical potentials given, which are in the middle of any range that is left free, and against the pure element for any added atoms. That with no reservoir has each cell at the potentials that favour it least, of those that the two crystals allow with the difference between the two mixed elements held as given. A relaxation has settled once its forces are under 0.12 eV/Å and the next step promises under 0.03 eV, or once they are under 0.35 eV/Å and two steps have gained under 0.03 eV.", "check_against_measurements": {"summary": "The calculated electron barriers were compared with 84 published values, for cleanly laid metals and a few silicides on 16 semiconductors, and their difference between two semiconductors under one contact was 0.42 eV off (root mean square), or 0.38 eV without two partly finished cases. Diamond, SiC, GaN and ZnO were then set aside, as their barriers had been 0.6 to 1.2 eV off in separate checks of changing the contact, and on the other eleven it was 0.30 eV off, against 0.58 eV for predicting none, with barriers that were 0.16 eV too low on average, and nearly 0.4 eV on ZnS, ZnTe and CdTe. The difference between two contacts on one III–V crystal was worse than predicting none, and so was that between two nitrides or other such compounds on Si or Ge. On Ge, counting a later comparison, six of the seven contacts that were calculated under 0.35 eV measure 0.49 to 0.60. The ordered alloys, InAs, GaSb, AlSb, AlP, BP, BAs, BeTe, CdSe, the polar faces of CdS, compound contacts on any of these but Si and Ge, hole barriers, interface energies and the effect of changing the face are unchecked.", "properties": {"electron barrier": {"bar": "missed, with an error in a change of 0.42 eV, against a bar of 0.40 and 1.50 for predicting no change, once two partly finished cases are counted", "least_change_taken_as_resolved": "0.45 eV"}}, "failed": {"a barrier's change between two contacts on one III–V crystal": "an error in a change of 0.22 eV, against a bar of 0.40 and 0.17 for predicting no change", "a barrier's change between two nitrides or other such compounds on Si or Ge": "an error in a change of 0.36 eV, against a bar of 0.40 and 0.26 for predicting no change"}}, "notes": ["arsenic's chemical potential is against its layers as r²SCAN relaxed them, which lie much further apart than in grey arsenic", "every interface is clean and at 0 K; the search lets the outer 3 to 4 Å of each crystal mix, which for a reactive metal can take up most or all of the contact, as that may be only 11 Å thick", "the search is short and can miss the lowest arrangement, and the barriers have no image lowering or band bending", "the k-mesh is shifted to leave out the zone's centre, so states at a band's very edge aren't sampled; a negative barrier means that the Fermi level lies in the band, and its size is rough", "VASP supplied the band edges' small steps from the k-mesh to the true extrema, and the spin–orbit shift", "the two mixed elements' chemical potentials differ as the energies of formation of InAs and GaAs do, or as nearly as the contact allows", "InGaAs₂ is an ordered crystal, which stands for the alloy with equal parts"], "caution": "Some of these results are doubtful; see the notes after them.", "electron_barrier_eV": -0.35, "hole_barrier_eV": 0.87, "hse06_band_gap_eV": 0.52, "interface_energy_J_per_m2": -3.45, "interface_energy_with_no_reservoir_J_per_m2": -3.23, "values_are": "means over the cells", "cells_without_a_result": 0, "barrier_standard_error_eV": 0.14, "barrier_standard_error_is": "from these cells' scatter", "chemical_potentials_against_the_elements_eV": {"In": -0.36, "Ga": -0.49, "As": -0.36, "Y": 0.0}, "cells": [{"contact_face": "(10-10)", "contact_strains_percent": [6.3, 3.1], "area_angstrom2": 69.0, "formula": "As37Ga16In16Y26", "electron_barrier_eV": -0.08, "hole_barrier_eV": 0.6, "interface_energy_J_per_m2": -3.76, "rough_electron_barriers_at_the_semiconductors_upper_and_lower_faces_from_the_field_in_its_middle_eV": [0.08, -0.24], "depth_of_the_deepest_atom_whose_bonding_differs_from_the_bulks_angstrom": 4.7, "k_mesh": [4, 2, 1], "largest_force_eV_per_angstrom": 0.103, "relaxation_settled": true, "thickest_mixed_layer_angstrom": 8.4, "contact_atoms": 26, "contact_atoms_over_3.6_angstrom_from_the_semiconductors": 1, "structure_from_the_learned_potential": {"lattice_angstrom": [[4.154, 4.154, 0.0], [-8.308, 8.308, 0.0], [3.334, -3.749, 36.432]], "species": ["As", "As", "Y", "Y", "Y", "Y", "Y", "As", "Y", "As", "As", "As", "Y", "In", "In", "Y", "In", "Y", "As", "As", "As", "As", "In", "Ga", "Ga", "Ga", "Ga", "As", "As", "As", "As", "In", "In", "In", "In", "As", "As", "As", "As", "Ga", "Ga", "Ga", "Ga", "As", "As", "As", "As", "In", "In", "In", "In", "As", "As", "As", "As", "Ga", "Ga", "Ga", "Ga", "As", "As", "As", "As", "In", "In", "In", "In", "Y", "As", "As", "As", "Y", "Y", "As", "Y", "Y", "Ga", "Ga", "Ga", "Ga", "As", "As", "Y", "Y", "Y", "Y", "Y", "Y", "As", "Y", "Y", "Y", "Y", "Y", "Y"], "cartesian_positions_angstrom": [[-0.262, 7.514, -16.088], [-3.083, 10.399, -15.722], [1.145, 2.69, -15.75], [-2.333, 5.499, -15.801], [-4.998, 8.182, -15.549], [1.314, 6.074, -14.172], [-4.005, 11.583, -13.248], [-0.754, 3.973, -14.178], [-1.504, 8.791, -13.813], [-6.164, 9.58, -13.42], [-3.592, 6.737, -13.647], [2.432, 4.88, -11.941], [0.348, 2.834, -11.906], [1.336, 8.629, -12.107], [-6.366, 5.58, -10.608], [-4.679, 8.093, -11.411], [-1.845, 6.586, -10.391], [2.31, 4.686, -9.173], [-4.256, 6.263, -8.917], [-0.252, 3.045, -9.232], [0.126, 6.443, -8.67], [-4.382, 10.129, -8.86], [-6.91, 9.216, -9.494], [-0.048, 8.445, -7.37], [-4.174, 8.197, -7.344], [0.227, -0.283, -7.306], [-0.196, 4.463, -7.253], [-2.099, 8.321, -5.964], [-6.158, 8.26, -5.872], [2.099, 4.164, -6.028], [-2.178, 4.192, -5.9], [-2.077, 6.231, -4.323], [-6.231, 6.231, -4.323], [2.077, 2.077, -4.323], [2.077, 6.231, -4.323], [0.0, 6.231, -2.726], [-4.154, 6.231, -2.726], [-4.154, 10.385, -2.726], [0.0, 2.077, -2.726], [0.0, 8.308, -1.363], [-4.154, 8.308, -1.363], [0.0, 0.0, -1.363], [0.0, 4.154, -1.363], [-2.077, 8.308, 0.0], [-6.231, 8.308, 0.0], [2.077, 4.154, 0.0], [-2.077, 4.154, 0.0], [-2.077, 6.231, 1.597], [-6.231, 6.231, 1.597], [2.077, 2.077, 1.597], [2.077, 6.231, 1.597], [0.0, 6.231, 3.195], [-4.154, 6.231, 3.195], [-4.154, 10.385, 3.195], [0.0, 2.077, 3.195], [0.0, 8.308, 4.557], [-4.154, 8.308, 4.557], [0.0, 0.0, 4.557], [0.0, 4.154, 4.557], [-2.049, 8.241, 5.955], [-6.234, 8.309, 6.034], [2.045, 4.192, 6.069], [-2.094, 4.122, 6.0], [-4.854, 10.4, 7.168], [0.296, 2.174, 7.478], [0.829, 6.289, 7.534], [-5.794, 6.132, 7.674], [-2.482, 6.206, 7.841], [1.872, 4.075, 9.953], [-2.335, 4.106, 9.877], [-2.402, 8.138, 10.023], [-4.41, 10.311, 10.22], [-0.252, 2.026, 10.82], [-6.534, 8.255, 10.806], [-4.576, 6.123, 10.885], [-0.118, 6.18, 10.98], [2.141, 3.466, 12.361], [-2.111, 4.312, 12.307], [-3.043, 8.531, 12.42], [-3.417, 11.276, 12.879], [2.043, 5.922, 13.174], [-0.538, 8.398, 13.182], [-5.592, 9.218, 13.716], [-0.067, 3.789, 14.327], [-2.647, 6.325, 14.326], [-2.001, 9.827, 15.179], [3.468, 4.423, 15.152], [0.697, 7.128, 15.497], [-4.604, 10.123, 16.255], [-1.416, 5.084, 17.425], [-4.007, 7.594, 17.311], [1.207, 2.475, 17.27], [-0.724, 8.476, 18.67], [-3.29, 11.076, 18.537], [2.025, 5.75, 18.559]]}, "structure_relaxed_in_r2scan": {"lattice_angstrom": [[4.154, 4.154, 0.0], [-8.308, 8.308, 0.0], [3.353, -3.649, 36.502]], "species": ["As", "As", "Y", "Y", "Y", "Y", "Y", "As", "Y", "As", "As", "As", "Y", "In", "In", "Y", "In", "Y", "As", "As", "As", "As", "In", "Ga", "Ga", "Ga", "Ga", "As", "As", "As", "As", "In", "In", "In", "In", "As", "As", "As", "As", "Ga", "Ga", "Ga", "Ga", "As", "As", "As", "As", "In", "In", "In", "In", "As", "As", "As", "As", "Ga", "Ga", "Ga", "Ga", "As", "As", "As", "As", "In", "In", "In", "In", "Y", "As", "As", "As", "Y", "Y", "As", "Y", "Y", "Ga", "Ga", "Ga", "Ga", "As", "As", "Y", "Y", "Y", "Y", "Y", "Y", "As", "Y", "Y", "Y", "Y", "Y", "Y"], "cartesian_positions_angstrom": [[-0.232, 7.529, -16.04], [-2.955, 10.372, -15.713], [0.994, 2.7, -15.832], [-2.309, 5.498, -15.866], [-4.964, 8.231, -15.625], [1.301, 6.075, -14.153], [-4.053, 11.622, -13.339], [-0.786, 4.002, -14.137], [-1.471, 8.837, -13.78], [-6.174, 9.586, -13.508], [-3.55, 6.774, -13.716], [2.418, 4.889, -11.944], [0.376, 2.81, -11.916], [1.355, 8.659, -12.114], [-6.39, 5.595, -10.524], [-4.713, 8.097, -11.482], [-1.914, 6.606, -10.334], [2.323, 4.742, -9.194], [-4.262, 6.232, -8.845], [-0.194, 3.037, -9.238], [0.11, 6.447, -8.666], [-4.427, 10.142, -8.837], [-6.897, 9.185, -9.516], [-0.054, 8.42, -7.34], [-4.19, 8.21, -7.348], [0.25, -0.193, -7.319], [-0.161, 4.455, -7.242], [-2.113, 8.317, -5.952], [-6.154, 8.266, -5.846], [2.118, 4.164, -6.02], [-2.164, 4.186, -5.897], [-2.077, 6.231, -4.323], [-6.231, 6.231, -4.323], [2.077, 2.077, -4.323], [2.077, 6.231, -4.323], [0.0, 6.231, -2.726], [-4.154, 6.231, -2.726], [-4.154, 10.385, -2.726], [0.0, 2.077, -2.726], [0.0, 8.308, -1.363], [-4.154, 8.308, -1.363], [0.0, 0.0, -1.363], [0.0, 4.154, -1.363], [-2.077, 8.308, 0.0], [-6.231, 8.308, 0.0], [2.077, 4.154, 0.0], [-2.077, 4.154, 0.0], [-2.077, 6.231, 1.597], [-6.231, 6.231, 1.597], [2.077, 2.077, 1.597], [2.077, 6.231, 1.597], [0.0, 6.231, 3.195], [-4.154, 6.231, 3.195], [-4.154, 10.385, 3.195], [0.0, 2.077, 3.195], [0.0, 8.308, 4.557], [-4.154, 8.308, 4.557], [0.0, 0.0, 4.557], [0.0, 4.154, 4.557], [-2.068, 8.246, 5.931], [-6.259, 8.295, 6.023], [2.058, 4.231, 6.013], [-2.085, 4.137, 5.99], [-4.968, 10.443, 7.179], [0.049, 2.158, 7.39], [0.864, 6.315, 7.582], [-5.649, 6.106, 7.652], [-2.378, 6.224, 7.891], [1.874, 4.036, 9.932], [-2.346, 4.116, 9.89], [-2.36, 8.216, 9.973], [-4.413, 10.29, 10.22], [-0.262, 2.034, 10.839], [-6.517, 8.239, 10.798], [-4.514, 6.121, 10.926], [-0.106, 6.19, 11.034], [2.171, 3.444, 12.36], [-2.069, 4.348, 12.337], [-3.012, 8.539, 12.387], [-3.41, 11.282, 12.85], [2.029, 5.901, 13.128], [-0.548, 8.377, 13.153], [-5.557, 9.198, 13.767], [-0.032, 3.767, 14.309], [-2.645, 6.363, 14.312], [-1.952, 9.84, 15.177], [3.449, 4.445, 15.142], [0.748, 7.164, 15.465], [-4.513, 10.192, 16.26], [-1.377, 5.042, 17.352], [-4.071, 7.619, 17.282], [1.245, 2.344, 17.223], [-0.721, 8.452, 18.715], [-3.257, 11.076, 18.63], [2.039, 5.712, 18.561]]}}, {"contact_face": "(10-10)", "contact_strains_percent": [3.1, -4.3], "area_angstrom2": 103.5, "formula": "As56Ga25In24Y48", "electron_barrier_eV": -0.42, "hole_barrier_eV": 0.94, "interface_energy_J_per_m2": -3.4, "rough_electron_barriers_at_the_semiconductors_upper_and_lower_faces_from_the_field_in_its_middle_eV": [-0.58, -0.26], "depth_of_the_deepest_atom_whose_bonding_differs_from_the_bulks_angstrom": 4.5, "k_mesh": [4, 2, 1], "largest_force_eV_per_angstrom": 0.062, "relaxation_settled": true, "thickest_mixed_layer_angstrom": 8.6, "contact_atoms": 48, "contact_atoms_over_3.6_angstrom_from_the_semiconductors": 4, "structure_from_the_learned_potential": {"lattice_angstrom": [[4.154, 4.154, 0.0], [-12.462, 12.462, 0.0], [-4.051, 3.964, 39.31]], "species": ["Y", "Y", "In", "As", "Y", "Y", "As", "Y", "As", "As", "As", "Y", "Y", "As", "Y", "Y", "Y", "As", "As", "Y", "In", "As", "Y", "In", "In", "In", "In", "Y", "Y", "As", "As", "As", "As", "As", "Ga", "Ga", "Ga", "Ga", "Ga", "Ga", "As", "As", "As", "As", "As", "As", "In", "In", "In", "In", "In", "In", "As", "As", "As", "As", "As", "As", "Ga", "Ga", "Ga", "Ga", "Ga", "Ga", "As", "As", "As", "As", "As", "As", "In", "In", "In", "In", "In", "In", "As", "As", "As", "As", "As", "As", "Ga", "Ga", "Ga", "Ga", "Ga", "Ga", "As", "As", "As", "As", "As", "As", "In", "In", "In", "In", "In", "In", "As", "As", "As", "As", "As", "As", "Ga", "Ga", "Ga", "Ga", "Ga", "Ga", "Y", "Y", "Y", "Ga", "Y", "Y", "Y", "Y", "Y", "Y", "Y", "Y", "As", "As", "As", "As", "As", "As", "Y", "Y", "Y", "Y", "Y", "Y", "Y", "Y", "Y", "Y", "Y", "Y", "Y", "Y", "Y", "Y", "Y", "Y", "Y", "Y", "Y", "Y", "Y"], "cartesian_positions_angstrom": [[-5.011, 10.991, -17.307], [-9.377, 15.14, -17.183], [-1.292, 6.273, -17.521], [-6.622, 13.578, -16.524], [-2.735, 8.682, -15.717], [1.623, 5.066, -14.404], [-4.212, 3.487, -14.994], [-4.986, 12.31, -14.285], [-6.819, 10.069, -14.381], [-0.495, 3.094, -14.83], [-9.988, 12.803, -14.083], [-7.886, 14.829, -13.87], [-2.056, 5.425, -14.315], [-2.888, 10.536, -13.405], [-4.93, 8.471, -12.746], [0.52, 1.884, -12.465], [-8.199, 11.321, -12.243], [-6.154, 13.366, -11.987], [2.774, 3.795, -12.101], [-0.939, 8.682, -12.429], [0.235, 5.593, -11.554], [-2.904, 6.514, -11.718], [-3.907, 11.712, -10.93], [-10.531, 11.23, -10.121], [-6.017, 9.683, -10.106], [2.28, 1.86, -9.993], [-5.115, 6.564, -9.764], [-2.376, 4.0, -9.748], [-2.204, 7.916, -9.117], [-0.166, 5.923, -8.899], [-8.26, 10.404, -8.779], [-0.197, 2.095, -8.918], [-3.963, 10.378, -8.488], [-8.189, 14.598, -8.437], [-8.37, 8.378, -7.285], [-8.246, 12.416, -7.229], [-4.105, 4.311, -7.364], [-4.428, 8.181, -7.335], [-0.049, 0.16, -7.301], [0.097, 4.024, -7.356], [-6.221, 12.454, -5.89], [-10.39, 12.485, -5.954], [-2.117, 8.268, -6.005], [-6.335, 8.318, -5.892], [2.078, 4.166, -5.919], [-2.024, 4.143, -5.972], [-6.231, 10.385, -4.323], [-10.385, 10.385, -4.323], [-2.077, 6.231, -4.323], [-6.231, 6.231, -4.323], [2.077, 2.077, -4.323], [-2.077, 2.077, -4.323], [-4.154, 10.385, -2.726], [-8.308, 10.385, -2.726], [0.0, 6.231, -2.726], [-4.154, 6.231, -2.726], [-8.308, 14.54, -2.726], [0.0, 2.077, -2.726], [-8.308, 8.308, -1.363], [-8.308, 12.462, -1.363], [-4.154, 4.154, -1.363], [-4.154, 8.308, -1.363], [0.0, 0.0, -1.363], [0.0, 4.154, -1.363], [-6.231, 12.462, 0.0], [-10.385, 12.462, 0.0], [-2.077, 8.308, 0.0], [-6.231, 8.308, 0.0], [2.077, 4.154, 0.0], [-2.077, 4.154, 0.0], [-6.231, 10.385, 1.597], [-10.385, 10.385, 1.597], [-2.077, 6.231, 1.597], [-6.231, 6.231, 1.597], [2.077, 2.077, 1.597], [-2.077, 2.077, 1.597], [-4.154, 10.385, 3.195], [-8.308, 10.385, 3.195], [0.0, 6.231, 3.195], [-4.154, 6.231, 3.195], [-8.308, 14.54, 3.195], [0.0, 2.077, 3.195], [-8.308, 8.308, 4.557], [-8.308, 12.462, 4.557], [-4.154, 4.154, 4.557], [-4.154, 8.308, 4.557], [0.0, 0.0, 4.557], [0.0, 4.154, 4.557], [-6.24, 12.473, 5.962], [-10.385, 12.427, 5.942], [-2.083, 8.304, 5.962], [-6.231, 8.332, 5.963], [2.08, 4.162, 5.937], [-2.066, 4.124, 5.958], [-10.383, 14.529, 7.478], [-1.966, 2.051, 7.556], [-2.03, 6.21, 7.506], [-10.482, 10.387, 7.569], [-2.098, 10.392, 7.524], [-6.287, 10.405, 7.532], [0.131, 2.012, 9.23], [-8.435, 14.564, 9.228], [0.073, 6.252, 9.18], [-8.368, 10.308, 9.226], [-4.138, 6.21, 9.19], [-4.191, 10.394, 9.238], [0.43, 3.956, 10.75], [-8.716, 12.592, 10.707], [-4.043, 4.1, 10.771], [-4.287, 12.505, 10.902], [-4.18, 8.273, 10.806], [2.959, 3.104, 11.544], [-1.855, 2.017, 11.3], [-1.943, 6.11, 11.234], [-6.48, 14.584, 11.309], [-11.315, 13.478, 11.541], [-6.366, 10.482, 11.325], [-2.101, 10.34, 11.282], [0.126, 3.89, 13.66], [-8.57, 12.792, 13.608], [-4.159, 4.054, 13.631], [4.068, 4.124, 14.148], [-8.208, 8.549, 13.817], [-4.13, 8.048, 13.64], [-2.109, 2.067, 14.276], [-1.994, 6.03, 14.142], [-6.234, 14.642, 14.234], [-2.161, 10.244, 14.234], [-6.299, 10.764, 14.208], [-10.474, 14.587, 15.19], [-2.488, 4.262, 16.623], [-9.889, 12.015, 16.71], [-4.378, 10.112, 16.212], [-6.334, 12.74, 16.564], [-8.92, 15.035, 17.691], [1.056, 5.075, 16.756], [-1.953, 7.689, 16.614], [0.037, 1.892, 17.288], [-5.316, 6.904, 16.941], [-7.296, 9.831, 18.182], [-10.795, 12.572, 19.947], [-2.057, 2.563, 20.174], [-4.555, 4.869, 19.615], [-4.114, 11.209, 19.201], [-7.188, 12.926, 19.972], [1.299, 3.654, 20.005], [-1.17, 5.649, 19.248], [-3.667, 8.135, 19.943], [-8.329, 9.725, 21.638], [-10.19, 11.838, 23.331], [-0.152, 2.888, 23.179], [-3.405, 4.935, 23.064], [-6.281, 6.96, 22.085]]}, "structure_relaxed_in_r2scan": {"lattice_angstrom": [[4.154, 4.154, 0.0], [-12.462, 12.462, 0.0], [-4.322, 3.369, 39.573]], "species": ["Y", "Y", "In", "As", "Y", "Y", "As", "Y", "As", "As", "As", "Y", "Y", "As", "Y", "Y", "Y", "As", "As", "Y", "In", "As", "Y", "In", "In", "In", "In", "Y", "Y", "As", "As", "As", "As", "As", "Ga", "Ga", "Ga", "Ga", "Ga", "Ga", "As", "As", "As", "As", "As", "As", "In", "In", "In", "In", "In", "In", "As", "As", "As", "As", "As", "As", "Ga", "Ga", "Ga", "Ga", "Ga", "Ga", "As", "As", "As", "As", "As", "As", "In", "In", "In", "In", "In", "In", "As", "As", "As", "As", "As", "As", "Ga", "Ga", "Ga", "Ga", "Ga", "Ga", "As", "As", "As", "As", "As", "As", "In", "In", "In", "In", "In", "In", "As", "As", "As", "As", "As", "As", "Ga", "Ga", "Ga", "Ga", "Ga", "Ga", "Y", "Y", "Y", "Ga", "Y", "Y", "Y", "Y", "Y", "Y", "Y", "Y", "As", "As", "As", "As", "As", "As", "Y", "Y", "Y", "Y", "Y", "Y", "Y", "Y", "Y", "Y", "Y", "Y", "Y", "Y", "Y", "Y", "Y", "Y", "Y", "Y", "Y", "Y", "Y"], "cartesian_positions_angstrom": [[-4.455, 11.913, -17.98], [-9.008, 14.677, -17.272], [-1.341, 7.348, -17.807], [-6.316, 13.828, -16.792], [-2.546, 9.837, -15.817], [1.628, 6.538, -14.132], [-4.299, 4.355, -15.097], [-4.834, 12.514, -14.513], [-6.876, 10.446, -14.23], [-0.421, 4.189, -15.134], [-9.614, 13.338, -14.65], [-7.398, 15.316, -14.331], [-2.26, 6.364, -14.77], [-2.912, 10.904, -13.069], [-4.95, 8.794, -12.85], [1.305, 2.843, -13.222], [-8.302, 11.933, -12.374], [-6.109, 13.822, -12.286], [3.495, 4.824, -13.132], [-0.822, 9.077, -12.351], [-0.165, 5.652, -11.586], [-2.81, 6.945, -11.97], [-4.163, 12.272, -10.81], [-10.545, 11.263, -10.029], [-5.978, 9.916, -10.082], [1.97, 1.792, -10.389], [-5.332, 6.773, -9.69], [-2.326, 3.64, -9.582], [-2.148, 7.904, -9.243], [-0.278, 5.82, -8.84], [-8.275, 10.313, -8.692], [-0.207, 1.896, -8.738], [-3.834, 10.457, -8.513], [-8.438, 14.507, -8.648], [-8.358, 8.346, -7.18], [-8.306, 12.466, -7.304], [-4.16, 4.262, -7.321], [-4.373, 8.196, -7.382], [-0.094, -0.06, -7.272], [0.052, 3.875, -7.311], [-6.281, 12.448, -5.888], [-10.414, 12.448, -5.946], [-2.149, 8.275, -5.965], [-6.269, 8.324, -5.876], [2.033, 4.138, -5.886], [-2.074, 4.122, -5.942], [-6.231, 10.385, -4.323], [-10.385, 10.385, -4.323], [-2.077, 6.231, -4.323], [-6.231, 6.231, -4.323], [2.077, 2.077, -4.323], [-2.077, 2.077, -4.323], [-4.154, 10.385, -2.726], [-8.308, 10.385, -2.726], [0.0, 6.231, -2.726], [-4.154, 6.231, -2.726], [-8.308, 14.54, -2.726], [0.0, 2.077, -2.726], [-8.308, 8.308, -1.363], [-8.308, 12.462, -1.363], [-4.154, 4.154, -1.363], [-4.154, 8.308, -1.363], [0.0, 0.0, -1.363], [0.0, 4.154, -1.363], [-6.231, 12.462, 0.0], [-10.385, 12.462, 0.0], [-2.077, 8.308, 0.0], [-6.231, 8.308, 0.0], [2.077, 4.154, 0.0], [-2.077, 4.154, 0.0], [-6.231, 10.385, 1.597], [-10.385, 10.385, 1.597], [-2.077, 6.231, 1.597], [-6.231, 6.231, 1.597], [2.077, 2.077, 1.597], [-2.077, 2.077, 1.597], [-4.154, 10.385, 3.195], [-8.308, 10.385, 3.195], [0.0, 6.231, 3.195], [-4.154, 6.231, 3.195], [-8.308, 14.54, 3.195], [0.0, 2.077, 3.195], [-8.308, 8.308, 4.557], [-8.308, 12.462, 4.557], [-4.154, 4.154, 4.557], [-4.154, 8.308, 4.557], [0.0, 0.0, 4.557], [0.0, 4.154, 4.557], [-6.235, 12.474, 5.918], [-10.386, 12.455, 5.915], [-2.073, 8.295, 5.929], [-6.221, 8.297, 5.922], [2.075, 4.173, 5.919], [-2.065, 4.13, 5.936], [-10.422, 14.545, 7.482], [-1.967, 2.067, 7.568], [-1.982, 6.213, 7.516], [-10.508, 10.388, 7.524], [-2.016, 10.375, 7.51], [-6.224, 10.389, 7.481], [0.111, 1.97, 9.241], [-8.444, 14.606, 9.184], [0.095, 6.221, 9.197], [-8.349, 10.331, 9.104], [-4.079, 6.204, 9.203], [-4.124, 10.396, 9.18], [0.483, 3.862, 10.804], [-8.552, 12.546, 10.556], [-3.972, 4.112, 10.806], [-4.244, 12.495, 10.825], [-4.061, 8.282, 10.798], [2.938, 3.045, 11.55], [-1.836, 1.99, 11.375], [-1.846, 6.112, 11.315], [-6.436, 14.593, 11.203], [-11.243, 13.534, 11.611], [-6.302, 10.459, 11.168], [-2.005, 10.375, 11.302], [0.26, 3.88, 13.729], [-8.609, 12.686, 13.412], [-4.0, 4.153, 13.651], [4.105, 4.022, 14.027], [-8.146, 8.574, 13.763], [-4.08, 8.151, 13.609], [-1.966, 2.096, 14.414], [-1.785, 6.106, 14.247], [-6.245, 14.547, 14.101], [-2.081, 10.294, 14.256], [-6.147, 10.648, 13.97], [-10.404, 14.33, 15.002], [-2.482, 4.48, 16.724], [-9.954, 11.863, 16.621], [-4.457, 10.352, 16.235], [-6.603, 12.608, 16.254], [-9.058, 15.124, 17.591], [0.573, 5.601, 16.78], [-1.965, 8.015, 16.541], [-0.087, 1.966, 16.962], [-5.274, 7.155, 16.913], [-7.702, 9.28, 18.288], [-10.674, 12.694, 19.768], [-2.344, 2.779, 20.203], [-4.857, 5.359, 19.782], [-4.189, 9.785, 19.284], [-7.068, 12.79, 19.696], [0.916, 3.68, 19.883], [-1.684, 6.241, 19.334], [-3.222, 8.156, 22.107], [-8.611, 10.069, 21.591], [-10.115, 12.465, 23.176], [-0.082, 2.403, 23.08], [-4.168, 4.869, 23.197], [-6.67, 7.38, 22.036]]}}, {"contact_face": "(10-10)", "contact_strains_percent": [0.9, -2.2], "area_angstrom2": 103.5, "formula": "As57Ga24In24Y42", "electron_barrier_eV": -0.56, "hole_barrier_eV": 1.08, "interface_energy_J_per_m2": -3.17, "depth_of_the_deepest_atom_whose_bonding_differs_from_the_bulks_angstrom": 4.6, "k_mesh": [4, 2, 1], "largest_force_eV_per_angstrom": 0.083, "relaxation_settled": true, "thickest_mixed_layer_angstrom": 6.5, "contact_atoms": 42, "contact_atoms_over_3.6_angstrom_from_the_semiconductors": 1, "structure_from_the_learned_potential": {"lattice_angstrom": [[4.154, 8.308, 0.0], [-8.308, 8.308, 0.0], [4.568, 0.435, 37.868]], "species": ["Y", "Y", "Y", "As", "As", "Y", "Y", "As", "As", "Y", "As", "Y", "Y", "Y", "As", "As", "As", "Y", "In", "In", "Y", "In", "In", "In", "In", "Y", "Y", "As", "As", "As", "As", "As", "As", "Ga", "Ga", "Ga", "Ga", "Ga", "Ga", "As", "As", "As", "As", "As", "As", "In", "In", "In", "In", "In", "In", "As", "As", "As", "As", "As", "As", "Ga", "Ga", "Ga", "Ga", "Ga", "Ga", "As", "As", "As", "As", "As", "As", "In", "In", "In", "In", "In", "In", "As", "As", "As", "As", "As", "As", "Ga", "Ga", "Ga", "Ga", "Ga", "Ga", "As", "As", "As", "As", "As", "As", "In", "In", "In", "In", "In", "In", "As", "As", "As", "As", "As", "As", "Y", "Y", "Ga", "Ga", "Ga", "Y", "Ga", "Y", "As", "Y", "Ga", "As", "Y", "Y", "As", "Y", "Y", "Y", "As", "Ga", "Y", "As", "Y", "Y", "Y", "As", "As", "Y", "Y", "Y", "Y", "Y", "Y", "Y", "Y", "Y", "Y", "Y", "Y", "Y", "Y", "Y"], "cartesian_positions_angstrom": [[-0.694, 8.932, -16.58], [-4.244, 7.995, -16.159], [-2.024, 2.504, -16.711], [-4.899, 10.624, -14.897], [-4.439, 15.302, -14.278], [-2.094, 13.641, -14.536], [1.794, 4.735, -14.383], [-0.386, 11.33, -15.073], [-0.028, 6.935, -14.772], [-2.5, 9.606, -13.475], [-4.41, 7.178, -13.374], [-6.701, 9.05, -13.301], [-2.421, 5.187, -14.132], [1.771, 9.049, -13.649], [-0.48, 2.921, -14.259], [1.828, 4.585, -11.575], [-2.427, 12.13, -11.986], [-4.101, 14.346, -11.619], [-4.866, 10.73, -11.314], [-0.641, 0.655, -10.996], [-0.771, 3.672, -11.167], [-2.577, 6.36, -11.055], [0.223, 11.171, -11.851], [-1.746, 9.187, -10.276], [1.722, 6.833, -10.029], [-6.161, 8.374, -9.398], [-2.052, 12.449, -9.156], [-4.13, 14.507, -8.716], [-4.211, 6.252, -8.837], [0.21, 2.057, -8.77], [-4.012, 10.336, -8.683], [-0.448, 6.269, -8.773], [0.266, 10.471, -8.882], [0.177, 12.469, -7.27], [-4.026, 8.244, -7.231], [-4.282, 12.442, -7.199], [-0.122, 0.033, -7.276], [-0.005, 4.217, -7.425], [-0.016, 8.379, -7.387], [-2.046, 12.458, -5.96], [-6.232, 8.307, -5.977], [1.988, 4.153, -5.93], [2.012, 8.303, -5.935], [-1.984, 4.15, -5.923], [-2.009, 8.33, -5.904], [-2.077, 10.385, -4.323], [-2.077, 14.54, -4.323], [-6.231, 10.385, -4.323], [2.077, 6.231, -4.323], [2.077, 10.385, -4.323], [-2.077, 6.231, -4.323], [0.0, 10.385, -2.726], [-4.154, 6.231, -2.726], [-4.154, 10.385, -2.726], [-4.154, 14.54, -2.726], [0.0, 2.077, -2.726], [0.0, 6.231, -2.726], [0.0, 12.462, -1.363], [-4.154, 8.308, -1.363], [-4.154, 12.462, -1.363], [0.0, 0.0, -1.363], [0.0, 4.154, -1.363], [0.0, 8.308, -1.363], [-2.077, 12.462, 0.0], [-6.231, 8.308, 0.0], [2.077, 4.154, 0.0], [2.077, 8.308, 0.0], [-2.077, 4.154, 0.0], [-2.077, 8.308, 0.0], [-2.077, 10.385, 1.597], [-2.077, 14.54, 1.597], [-6.231, 10.385, 1.597], [2.077, 6.231, 1.597], [2.077, 10.385, 1.597], [-2.077, 6.231, 1.597], [0.0, 10.385, 3.195], [-4.154, 6.231, 3.195], [-4.154, 10.385, 3.195], [-4.154, 14.54, 3.195], [0.0, 2.077, 3.195], [0.0, 6.231, 3.195], [0.0, 12.462, 4.557], [-4.154, 8.308, 4.557], [-4.154, 12.462, 4.557], [0.0, 0.0, 4.557], [0.0, 4.154, 4.557], [0.0, 8.308, 4.557], [-2.076, 12.328, 5.962], [-6.219, 8.448, 5.981], [2.082, 4.067, 5.936], [2.066, 8.364, 5.95], [-2.076, 4.025, 5.918], [-2.074, 8.365, 5.959], [-2.142, 6.182, 7.306], [-2.107, 14.552, 7.28], [2.038, 6.21, 7.366], [2.015, 10.347, 7.676], [-2.06, 10.3, 7.737], [-6.102, 10.476, 7.761], [-0.06, 6.177, 9.015], [-4.187, 6.06, 8.965], [-4.218, 14.546, 8.991], [0.017, 2.19, 9.326], [0.043, 10.411, 9.55], [-4.06, 10.579, 9.587], [-2.017, 12.646, 10.067], [-2.26, 4.482, 10.404], [-7.764, 8.142, 10.405], [-0.329, 7.938, 10.657], [0.78, 4.46, 10.62], [-4.408, 8.04, 10.862], [-4.991, 13.046, 10.91], [-0.096, 2.234, 12.304], [2.538, 8.129, 12.407], [0.162, 10.024, 12.616], [-1.833, 7.446, 12.657], [-1.089, 12.912, 12.744], [-3.644, 11.201, 12.935], [-3.284, 14.976, 13.001], [-5.872, 9.322, 12.884], [1.241, 5.721, 13.312], [-2.468, 4.66, 13.956], [-4.196, 7.719, 14.39], [-4.551, 13.308, 15.071], [-0.136, 3.632, 15.2], [2.737, 8.974, 15.205], [0.441, 10.471, 15.535], [-1.002, 7.776, 15.682], [-1.542, 12.593, 15.554], [-6.011, 10.548, 15.36], [-3.096, 10.066, 15.721], [-3.435, 6.079, 16.581], [-4.356, 8.58, 17.856], [1.452, 5.401, 16.895], [-1.032, 10.171, 18.131], [-3.405, 15.295, 17.162], [-2.103, 3.733, 17.444], [-2.031, 6.904, 19.378], [-4.057, 11.977, 17.999], [1.785, 8.3, 18.59], [-5.236, 5.112, 19.0], [-7.54, 10.34, 18.212], [-2.514, 10.624, 21.094], [-4.363, 14.287, 20.529], [1.366, 11.614, 20.822], [-5.379, 7.843, 21.094], [0.424, 5.076, 20.344]]}, "structure_relaxed_in_r2scan": {"lattice_angstrom": [[4.154, 8.308, 0.0], [-8.308, 8.308, 0.0], [4.572, 0.299, 37.854]], "species": ["Y", "Y", "Y", "As", "As", "Y", "Y", "As", "As", "Y", "As", "Y", "Y", "Y", "As", "As", "As", "Y", "In", "In", "Y", "In", "In", "In", "In", "Y", "Y", "As", "As", "As", "As", "As", "As", "Ga", "Ga", "Ga", "Ga", "Ga", "Ga", "As", "As", "As", "As", "As", "As", "In", "In", "In", "In", "In", "In", "As", "As", "As", "As", "As", "As", "Ga", "Ga", "Ga", "Ga", "Ga", "Ga", "As", "As", "As", "As", "As", "As", "In", "In", "In", "In", "In", "In", "As", "As", "As", "As", "As", "As", "Ga", "Ga", "Ga", "Ga", "Ga", "Ga", "As", "As", "As", "As", "As", "As", "In", "In", "In", "In", "In", "In", "As", "As", "As", "As", "As", "As", "Y", "Y", "Ga", "Ga", "Ga", "Y", "Ga", "Y", "As", "Y", "Ga", "As", "Y", "Y", "As", "Y", "Y", "Y", "As", "Ga", "Y", "As", "Y", "Y", "Y", "As", "As", "Y", "Y", "Y", "Y", "Y", "Y", "Y", "Y", "Y", "Y", "Y", "Y", "Y", "Y", "Y"], "cartesian_positions_angstrom": [[-0.656, 8.92, -16.614], [-4.273, 8.017, -16.105], [-1.988, 2.511, -16.688], [-4.87, 10.713, -14.85], [-4.555, 15.297, -14.135], [-2.192, 13.645, -14.567], [1.728, 4.804, -14.356], [-0.43, 11.313, -15.057], [-0.21, 7.013, -14.61], [-2.443, 9.544, -13.506], [-4.5, 7.156, -13.328], [-6.771, 9.08, -13.374], [-2.517, 5.158, -14.134], [1.652, 9.074, -13.648], [-0.517, 2.957, -14.241], [1.814, 4.532, -11.54], [-2.456, 12.112, -12.0], [-4.144, 14.278, -11.581], [-4.838, 10.707, -11.383], [-0.701, 0.613, -11.023], [-0.785, 3.622, -11.169], [-2.653, 6.295, -11.008], [0.204, 11.144, -11.769], [-1.646, 9.084, -10.398], [1.701, 6.82, -10.03], [-6.107, 8.387, -9.512], [-2.04, 12.396, -9.186], [-4.112, 14.537, -8.686], [-4.242, 6.23, -8.754], [0.246, 2.043, -8.783], [-3.957, 10.312, -8.693], [-0.446, 6.282, -8.732], [0.284, 10.479, -8.829], [0.178, 12.464, -7.232], [-4.033, 8.25, -7.216], [-4.254, 12.448, -7.207], [-0.092, 0.047, -7.277], [0.031, 4.19, -7.429], [-0.036, 8.388, -7.388], [-2.033, 12.457, -5.937], [-6.232, 8.312, -5.961], [2.016, 4.154, -5.917], [2.016, 8.307, -5.939], [-1.961, 4.149, -5.911], [-2.019, 8.318, -5.887], [-2.077, 10.385, -4.323], [-2.077, 14.54, -4.323], [-6.231, 10.385, -4.323], [2.077, 6.231, -4.323], [2.077, 10.385, -4.323], [-2.077, 6.231, -4.323], [0.0, 10.385, -2.726], [-4.154, 6.231, -2.726], [-4.154, 10.385, -2.726], [-4.154, 14.54, -2.726], [0.0, 2.077, -2.726], [0.0, 6.231, -2.726], [0.0, 12.462, -1.363], [-4.154, 8.308, -1.363], [-4.154, 12.462, -1.363], [0.0, 0.0, -1.363], [0.0, 4.154, -1.363], [0.0, 8.308, -1.363], [-2.077, 12.462, 0.0], [-6.231, 8.308, 0.0], [2.077, 4.154, 0.0], [2.077, 8.308, 0.0], [-2.077, 4.154, 0.0], [-2.077, 8.308, 0.0], [-2.077, 10.385, 1.597], [-2.077, 14.54, 1.597], [-6.231, 10.385, 1.597], [2.077, 6.231, 1.597], [2.077, 10.385, 1.597], [-2.077, 6.231, 1.597], [0.0, 10.385, 3.195], [-4.154, 6.231, 3.195], [-4.154, 10.385, 3.195], [-4.154, 14.54, 3.195], [0.0, 2.077, 3.195], [0.0, 6.231, 3.195], [0.0, 12.462, 4.557], [-4.154, 8.308, 4.557], [-4.154, 12.462, 4.557], [0.0, 0.0, 4.557], [0.0, 4.154, 4.557], [0.0, 8.308, 4.557], [-2.08, 12.357, 5.93], [-6.218, 8.472, 5.958], [2.078, 4.084, 5.906], [2.063, 8.388, 5.929], [-2.078, 4.048, 5.893], [-2.071, 8.384, 5.945], [-2.094, 6.196, 7.323], [-2.1, 14.578, 7.289], [2.053, 6.226, 7.358], [2.021, 10.371, 7.694], [-2.027, 10.338, 7.744], [-6.078, 10.509, 7.782], [-0.014, 6.134, 9.012], [-4.161, 6.118, 8.932], [-4.208, 14.59, 8.966], [0.038, 2.186, 9.321], [0.039, 10.481, 9.535], [-4.041, 10.677, 9.602], [-1.938, 12.714, 10.078], [-2.217, 4.506, 10.383], [-7.721, 8.185, 10.382], [-0.259, 7.879, 10.706], [0.854, 4.39, 10.604], [-4.249, 8.116, 10.845], [-4.935, 13.101, 10.874], [-0.119, 2.211, 12.328], [2.502, 8.136, 12.412], [0.182, 10.034, 12.518], [-1.828, 7.312, 12.626], [-1.061, 13.028, 12.749], [-3.633, 11.199, 12.895], [-3.3, 15.055, 12.974], [-5.834, 9.33, 12.802], [1.283, 5.662, 13.296], [-2.453, 4.653, 13.957], [-4.255, 7.62, 14.333], [-4.552, 13.351, 15.069], [-0.159, 3.546, 15.206], [2.608, 8.889, 15.242], [0.37, 10.501, 15.437], [-1.051, 7.782, 15.567], [-1.602, 12.61, 15.517], [-6.018, 10.503, 15.314], [-3.139, 10.017, 15.703], [-3.523, 6.076, 16.623], [-4.382, 8.628, 17.919], [1.401, 5.372, 16.874], [-0.999, 10.123, 18.04], [-3.406, 15.324, 17.214], [-2.156, 3.715, 17.4], [-1.991, 6.841, 19.307], [-4.12, 11.947, 17.97], [1.738, 8.202, 18.62], [-5.224, 5.082, 19.074], [-7.629, 10.39, 18.14], [-2.436, 10.578, 20.987], [-4.349, 14.151, 20.576], [1.423, 11.444, 20.789], [-5.257, 7.79, 21.156], [0.416, 4.957, 20.356]]}}], "notes_on_the_results": {"notes": ["in cells 1, 2 and 3 the two interfaces together are rich in the semiconductor's anions, as the search could choose among a face's endings and add atoms; a real contact with fewer to draw on could have another barrier", "at electron barriers under 0.17 eV the Fermi level is inside r²SCAN's own conduction band, whose electrons may hold the barrier up", "in all of its cells the two crystals have mixed, so the interface isn't abrupt: the barrier there is that of the mixed layer found, and not of the contact's own crystal and face, and the interface energy includes the heat of that reaction, as far as this thin cell and short search let it go", "the search could add or remove atoms at the chemical potentials given, as if from a reservoir, and the interface energy includes what that gained; had the two crystals been their only source, with pure elements left over or the alloy's proportions shifted, the same cells would give −3.23 J/m², or less if those elements reacted in turn", "in cells 2 and 3 the thin contact has sheared, changed its structure or lost its order, as most atoms in its middle have left its crystal's sites, and the interface energy includes what that gained", "along (001) this ordered alloy is a stack of pure planes, and the search tried only three of each face's four endings, so which parent compound's layer meets the contact, and a surplus of up to a plane, may come from that limit or from only a slight preference", "the calculated gap is 0.2 to 0.4 eV narrower than the measured one"]}, "run_times": ["structure search with the learned potential PET-MAD, 3 runs (95 to 153 atoms): 375 to 545 s each on 16 vCPUs (AMD EPYC).", "r²SCAN relaxation in our DFT code, 3 runs (95 to 153 atoms): 86 to 818 s each on 16 vCPUs (AMD EPYC).", "r²SCAN single point in our DFT code (95 atoms): 283 s on 16 vCPUs (AMD EPYC).", "r²SCAN single point in our DFT code, 2 runs (147 to 153 atoms): 113 to 124 s each on 60 vCPUs (AMD EPYC)."]}